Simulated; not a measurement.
{"material": "amorphous SiO₂/largely crystalline HfO₂ with an oxide layer of 75% Dy and 25% Sm", "family": "dipole layers between amorphous silica and largely crystalline hafnia", "design": {"dopant": "Dy", "codopant": "Sm", "share": 25}, "added_cations_1e14_per_cm2": {"Dy": 5.44, "Sm": 1.81}, "method": "Learned potentials made this structure. NEP89 quenched the two films, and PET-MAD relaxed them, and then, with every mass set to 25 u, melted the middle of the stack at 5000 K, held it at 3200 K for 4.5 ps, cooled it to 1400 K in 9 ps and then to 100 K, and relaxed it. r²SCAN in our DFT code at 500 eV (PAW, Γ point, dipole correction) then relaxed it for up to 12 steps, towards 0.12 eV/Å. Atoms tagged 0 stayed where the potentials put them, and those tagged 2 moved as one body. The undoped stacks' and crystalline oxides' values were calculated beforehand in our DFT code, with the same PAW files. A threshold shift is the vacuum step of a blank, which is the same stack with a layer of HfO₂, less this stack's. The learned potential is poor for open 4f shells, so it melted Y in place of Dy, and only the DFT relaxation tells the two apart. There Dy is trivalent, with its 4f electrons held in the core, so their levels are left out of the gap. The learned potential is poor for open 4f shells, so it melted Y in place of Sm, and only the DFT relaxation tells the two apart. There Sm is trivalent, with its 4f electrons held in the core, so their levels are left out of the gap.", "check_against_measurements": "This method missed its check: for six elements, differences between mean shifts were 0.32 V off, where 0.25 was allowed and predicting no change gives 0.44. That supports a large change's direction, and not its size. The other quantities are unchecked. Measured with Dy alone, in other stacks: about −0.25 V from a 1 nm cap, of which an unknown share reached the interface (Van Elshocht et al., Journal of Vacuum Science and Technology B 27, 209, 2009). No measured shift was compared for Sm.", "limits": "There is no silicon channel, gate metal or fixed charge, and the layer was put at the interface by hand. The potentials have no explicit long-range electrostatics. PET-MAD's energies favour large dipoles more than r²SCAN's do, so it probably exaggerates differences between layers. The slab's free faces can set its gap. The melt's height is fixed by an assumed volume for each oxide, which the added thickness mostly repeats.", "note": "This is one small glass. Its step scatters from glass to glass by 0.6 to 1.2 V, depending on the layer, so only the mean of many is a prediction. A state's shares are as our DFT code divides it among the atoms, and another division would give other shares.", "caution": "Some of these results are doubtful; see the notes after them.", "zero_of_the_shifts": "The blank only adds HfO₂ to HfO₂, which should shift nothing, yet its vacuum step lies 0.26 ± 0.05 V from that of the stack with no layer, for an unknown cause. So the zero of these shifts is unsure by about that much, and those from the blank were mostly more negative than the measured ones.", "threshold_shift_of_all_cells_V": {"mean": -0.396, "standard_error": 0.062, "cells": 128, "mean_from_the_stack_with_no_layer": -0.131}, "r2SCAN": {"vacuum_step_hafnia_less_silica_eV": -0.894, "slab_gap_eV": 4.267, "highest_filled_state_shares": {"Si": 0.02, "O": 0.95, "Hf": 0.01, "Sm": 0.0, "Dy": 0.03}, "lowest_empty_state_shares": {"Si": 0.0, "O": 0.4, "Hf": 0.6, "Sm": 0.0, "Dy": 0.0}, "threshold_shift_V": 0.273, "largest_force_left_eV_per_angstrom": 0.069, "dopants": {"Dy": {"effective_coordination_number": 5.68, "oxygen_bond_angstrom": 2.274, "share_of_its_oxygens_on_Si": 0.33, "share_of_its_oxygens_on_Hf": 0.7}, "Sm": {"effective_coordination_number": 4.93, "oxygen_bond_angstrom": 2.307, "share_of_its_oxygens_on_Si": 0.3, "share_of_its_oxygens_on_Hf": 0.5}}, "Si_O_Si_bridges": 43, "oxygens_on_one_Si": 10, "O_O_bonds": 0}, "structure_from_the_learned_potentials": {"cell_angstrom": [10.5, 10.5, 30.0], "elements": "Si O O Si Si O O O O Si O O O Si O Si O Si O O O O Si O Si Si Si Si O O Si O O O Si Si Si Si O O O O Si O O O Si O O O O O O O O Si O O O O O O O O O Si O Si O Si O Si O O O Hf O O Hf O Hf Hf Hf O O Hf Hf O Hf O O O Hf O Hf O O O O O Hf Hf O O Hf O Hf O O O O O O Hf Hf O O Hf O O O O O Hf O Hf O O O Hf O Hf O O O Hf Hf O O Hf O O O O O Sm O O O Sm O O O O O Dy O O Dy Dy Dy Dy Dy O", "tags": "01111010111010101101110001110011001101001000010100111111110111100010000121221121212121122221121111212221221111211112212212112222221221121211212111111111111111111111", "positions_angstrom": [[6.169, 8.598, 8.851], [9.835, 9.602, 12.292], [9.901, 3.219, 10.019], [9.453, 0.671, 12.131], [0.177, 6.199, 16.311], [3.147, 6.063, 7.091], [2.005, 3.71, 16.808], [7.966, 6.501, 6.348], [5.689, 7.976, 10.278], [0.535, 9.15, 11.226], [8.227, 1.326, 12.963], [3.481, 0.656, 8.511], [8.978, 9.597, 17.278], [1.668, 5.991, 7.782], [6.316, 7.785, 12.789], [1.436, 3.488, 6.482], [3.051, 1.733, 12.394], [1.577, 2.291, 12.918], [7.749, 8.847, 9.042], [9.46, 5.675, 17.344], [4.932, 1.188, 10.555], [2.791, 5.891, 11.93], [9.06, 3.06, 6.828], [9.16, 4.525, 7.472], [2.323, 1.757, 8.699], [10.353, 4.01, 11.36], [5.745, 4.534, 12.243], [1.59, 6.401, 10.91], [2.502, 4.258, 5.469], [5.231, 5.897, 5.691], [8.905, 7.952, 9.675], [1.238, 7.763, 11.737], [0.892, 1.212, 9.22], [1.892, 6.64, 9.261], [6.675, 7.191, 11.359], [8.159, 2.938, 13.419], [6.396, 6.218, 6.835], [3.481, 6.022, 13.438], [6.425, 4.864, 7.772], [9.197, 1.808, 7.861], [5.636, 10.441, 16.982], [5.918, 7.503, 7.691], [6.14, 3.351, 7.196], [2.119, 2.193, 7.146], [5.834, 2.175, 8.265], [2.916, 2.758, 9.834], [3.899, 4.96, 6.119], [3.556, 7.56, 13.988], [10.445, 3.09, 5.888], [4.702, 3.563, 6.446], [1.772, 10.13, 11.252], [1.295, 3.54, 11.952], [0.225, 5.526, 10.951], [9.245, 3.797, 12.529], [6.455, 5.584, 11.245], [3.879, 2.335, 11.079], [4.657, 3.666, 11.446], [9.146, 0.853, 10.521], [7.493, 2.953, 6.313], [4.98, 5.427, 13.337], [8.256, 7.405, 11.051], [10.269, 8.788, 9.848], [8.311, 2.971, 15.013], [9.209, 6.753, 8.679], [0.376, 6.528, 6.861], [5.028, 0.92, 8.93], [0.27, 1.394, 12.742], [9.854, 1.72, 9.344], [5.696, 10.062, 8.43], [9.309, 6.097, 7.231], [1.32, 4.409, 7.842], [2.79, 3.638, 15.38], [7.348, 10.174, 22.713], [3.96, 8.616, 18.855], [2.094, 2.438, 24.479], [5.599, 3.81, 23.003], [5.621, 3.479, 20.863], [2.166, 8.756, 20.86], [3.85, 6.393, 24.106], [3.794, 3.426, 18.836], [2.098, 3.808, 23.006], [5.823, 8.476, 14.547], [9.098, 9.06, 23.006], [2.026, 10.368, 14.597], [5.601, 5.248, 24.529], [7.366, 2.138, 20.38], [0.375, 7.459, 20.488], [7.347, 7.648, 22.522], [0.35, 6.395, 24.106], [0.345, 7.647, 22.522], [9.098, 7.689, 24.479], [5.584, 8.781, 20.849], [2.084, 10.037, 19.173], [5.6, 10.498, 24.529], [2.191, 4.647, 18.729], [7.525, 9.151, 15.202], [7.318, 6.117, 18.733], [9.094, 3.585, 20.855], [2.095, 7.688, 24.481], [7.25, 8.699, 18.88], [2.097, 9.059, 23.007], [7.35, 6.394, 24.105], [3.843, 7.647, 22.523], [2.082, 1.025, 20.663], [0.348, 1.145, 24.104], [0.348, 10.172, 22.715], [0.374, 2.222, 20.364], [7.453, 3.446, 18.791], [9.899, 1.118, 15.985], [1.925, 6.23, 20.162], [0.344, 2.396, 22.52], [2.315, 9.544, 17.12], [0.212, 3.682, 18.754], [8.932, 4.78, 19.12], [7.243, 7.405, 20.414], [9.098, 10.498, 24.529], [3.842, 2.396, 22.52], [5.611, 10.112, 18.996], [0.35, 4.924, 22.716], [2.099, 10.497, 24.53], [2.052, 3.571, 20.718], [5.596, 2.439, 24.475], [5.535, 6.254, 20.637], [3.846, 7.325, 20.39], [2.101, 5.246, 24.531], [3.849, 1.145, 24.104], [9.095, 2.439, 24.475], [3.848, 4.923, 22.716], [5.596, 7.689, 24.477], [9.098, 3.81, 23.003], [3.755, 0.71, 18.772], [7.349, 1.146, 24.102], [3.848, 10.172, 22.716], [9.136, 1.08, 20.66], [4.069, 2.706, 15.529], [5.598, 9.06, 23.005], [3.823, 2.124, 20.377], [7.344, 2.399, 22.519], [5.597, 7.382, 16.214], [9.162, 10.068, 19.238], [9.099, 5.248, 24.529], [9.039, 8.796, 20.876], [7.349, 4.925, 22.714], [5.613, 1.013, 20.48], [1.547, 6.295, 17.244], [3.012, 9.594, 12.972], [1.653, 2.776, 14.474], [0.359, 8.703, 18.971], [3.841, 6.013, 18.552], [7.752, 0.608, 16.242], [9.221, 6.299, 20.41], [10.131, 7.652, 15.871], [0.183, 5.11, 15.16], [0.392, 0.747, 18.832], [2.907, 5.11, 14.675], [0.41, 9.732, 15.982], [7.476, 0.767, 18.743], [6.724, 3.495, 12.955], [3.754, 0.613, 16.036], [5.594, 4.726, 19.053], [7.95, 7.67, 16.942], [3.47, 7.48, 16.959], [10.314, 3.204, 16.092], [4.745, 10.094, 14.298]]}, "structure_after_r2SCAN": {"cell_angstrom": [10.5, 10.5, 30.0], "elements": "Si O O Si Si O O O O Si O O O Si O Si O Si O O O O Si O Si Si Si Si O O Si O O O Si Si Si Si O O O O Si O O O Si O O O O O O O O Si O O O O O O O O O Si O Si O Si O Si O O O Hf O O Hf O Hf Hf Hf O O Hf Hf O Hf O O O Hf O Hf O O O O O Hf Hf O O Hf O Hf O O O O O O Hf Hf O O Hf O O O O O Hf O Hf O O O Hf O Hf O O O Hf Hf O O Hf O O O O O Sm O O O Sm O O O O O Dy O O Dy Dy Dy Dy Dy O", "tags": "01111010111010101101110001110011001101001000010100111111110111100010000121221121212121122221121111212221221111211112212212112222221221121211212111111111111111111111", "positions_angstrom": [[6.169, 8.598, 8.851], [9.884, 9.62, 12.28], [9.924, 3.224, 9.998], [9.452, 0.674, 12.082], [0.28, 6.145, 15.907], [3.147, 6.063, 7.091], [2.136, 3.62, 16.572], [7.966, 6.501, 6.348], [5.658, 7.986, 10.261], [0.552, 9.17, 11.176], [8.253, 1.334, 12.96], [3.481, 0.656, 8.511], [9.148, 9.591, 16.824], [1.668, 5.991, 7.782], [6.176, 7.819, 12.726], [1.436, 3.488, 6.482], [3.104, 1.738, 12.247], [1.634, 2.237, 12.785], [7.749, 8.847, 9.042], [9.549, 5.718, 16.955], [4.962, 1.187, 10.542], [2.862, 5.947, 11.859], [9.06, 3.06, 6.828], [9.16, 4.525, 7.472], [2.323, 1.757, 8.699], [10.402, 4.021, 11.327], [5.798, 4.552, 12.162], [1.608, 6.42, 10.898], [2.502, 4.258, 5.469], [5.231, 5.897, 5.691], [8.897, 7.949, 9.676], [1.283, 7.803, 11.7], [0.892, 1.212, 9.22], [1.892, 6.64, 9.261], [6.66, 7.219, 11.346], [8.195, 2.975, 13.352], [6.396, 6.218, 6.835], [3.554, 6.044, 13.363], [6.425, 4.864, 7.772], [9.197, 1.808, 7.861], [5.678, 10.167, 16.449], [5.918, 7.503, 7.691], [6.14, 3.351, 7.196], [2.119, 2.193, 7.146], [5.834, 2.175, 8.265], [2.968, 2.8, 9.755], [3.899, 4.96, 6.119], [3.566, 7.552, 13.985], [10.445, 3.09, 5.888], [4.702, 3.563, 6.446], [1.763, 10.164, 11.061], [1.353, 3.548, 11.883], [0.241, 5.556, 10.959], [9.275, 3.813, 12.47], [6.513, 5.609, 11.18], [3.934, 2.386, 10.998], [4.714, 3.716, 11.329], [9.104, 0.843, 10.485], [7.493, 2.953, 6.313], [5.043, 5.435, 13.261], [8.244, 7.462, 11.073], [10.258, 8.782, 9.828], [8.34, 3.017, 14.942], [9.209, 6.753, 8.679], [0.376, 6.528, 6.861], [5.028, 0.92, 8.93], [0.278, 1.436, 12.575], [9.854, 1.72, 9.344], [5.696, 10.062, 8.43], [9.309, 6.097, 7.231], [1.32, 4.409, 7.842], [2.924, 3.59, 15.165], [7.439, 10.177, 22.242], [4.011, 8.621, 18.402], [2.185, 2.441, 24.007], [5.689, 3.813, 22.532], [5.737, 3.47, 20.394], [2.253, 8.778, 20.396], [3.941, 6.396, 23.635], [3.916, 3.443, 18.446], [2.189, 3.811, 22.534], [5.941, 8.677, 14.482], [9.188, 9.063, 22.535], [2.171, 10.379, 14.138], [5.692, 5.251, 24.058], [7.437, 2.136, 19.903], [0.468, 7.476, 20.035], [7.437, 7.651, 22.05], [0.441, 6.398, 23.635], [0.436, 7.65, 22.05], [9.189, 7.692, 24.008], [5.677, 8.787, 20.353], [2.17, 10.038, 18.692], [5.691, 10.501, 24.058], [2.3, 4.655, 18.383], [7.76, 9.145, 14.781], [7.429, 6.127, 18.314], [9.173, 3.584, 20.404], [2.186, 7.691, 24.01], [7.392, 8.708, 18.43], [2.188, 9.062, 22.536], [7.441, 6.398, 23.634], [3.934, 7.65, 22.051], [2.192, 1.031, 20.169], [0.439, 1.148, 23.632], [0.439, 10.175, 22.244], [0.453, 2.213, 19.905], [7.551, 3.448, 18.332], [10.079, 1.096, 15.494], [2.024, 6.248, 19.777], [0.435, 2.399, 22.048], [2.365, 9.52, 16.644], [0.267, 3.676, 18.317], [9.011, 4.788, 18.702], [7.347, 7.408, 19.96], [9.189, 10.501, 24.058], [3.932, 2.399, 22.049], [5.694, 10.048, 18.526], [0.441, 4.927, 22.245], [2.19, 10.5, 24.059], [2.118, 3.577, 20.27], [5.686, 2.442, 24.004], [5.63, 6.26, 20.18], [3.93, 7.325, 19.934], [2.192, 5.25, 24.06], [3.939, 1.148, 23.633], [9.186, 2.442, 24.004], [3.939, 4.926, 22.245], [5.687, 7.692, 24.006], [9.189, 3.813, 22.532], [3.869, 0.711, 18.242], [7.44, 1.149, 23.631], [3.938, 10.175, 22.245], [9.206, 1.084, 20.175], [4.243, 2.721, 15.234], [5.688, 9.063, 22.534], [3.944, 2.101, 19.91], [7.434, 2.402, 22.048], [5.78, 7.376, 15.976], [9.26, 10.066, 18.767], [9.19, 5.251, 24.058], [9.142, 8.803, 20.414], [7.44, 4.928, 22.242], [5.701, 0.983, 19.997], [1.622, 6.257, 16.869], [3.285, 9.525, 12.553], [1.778, 2.686, 14.335], [0.459, 8.722, 18.521], [3.916, 6.015, 18.134], [7.866, 0.696, 15.804], [9.328, 6.305, 19.98], [10.262, 7.578, 15.386], [0.282, 4.973, 14.837], [0.481, 0.782, 18.362], [2.97, 5.094, 14.546], [0.504, 9.668, 15.424], [7.528, 0.763, 18.236], [6.757, 3.49, 12.86], [3.798, 0.607, 15.641], [5.698, 4.749, 18.587], [8.124, 7.627, 16.54], [3.529, 7.459, 16.505], [10.462, 3.14, 15.92], [4.901, 10.272, 13.927]]}, "notes_on_the_results": {"known_limit": "Where our DFT code holds a lanthanide's 4f shell in the core, it uses pslibrary's PAW files with an added f projector. That projector was set by agreement with VASP, so a repeat in VASP isn't wholly independent. "}, "run_times": ["melt and quench of 2 cells with the learned potential PET-MAD, 64 runs (164 atoms): 2,102 to 5,793 s each on 4 vCPUs (AMD EPYC, Intel Xeon).", "r²SCAN relaxation in our DFT code, 128 runs (164 atoms): 162 to 1,256 s each on 16 vCPUs (AMD EPYC, Intel Xeon).", "HSE06 single point in our DFT code, 4 runs (164 atoms): 432 to 1,277 s each on 16 vCPUs (AMD EPYC, Intel Xeon)."]}